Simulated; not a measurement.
{"material": "amorphous Hf₅₃Zr₂₆Al₁₃Ba₈ oxynitride with 28% N", "family": "amorphous high-κ oxides", "design": {"base": "Hf", "second": "Al", "second_percent": 13, "third": "Ba", "third_percent": 8, "fourth": "Zr", "fourth_percent": 26, "nitrogen": 28}, "nominal_atomic_percent": {"Al": 4.95, "Ba": 3.05, "Hf": 20.17, "N": 17.34, "O": 44.59, "Zr": 9.9}, "method": "One cell of this glass, which learned potentials quenched from the melt and DFT then relaxed. One cell's values scatter about the glass's. Springs kept the hot anions from pairing. So fast a quench leaves more disorder than a real glass has, and the composition may really crystallise or unmix. VASP then calculated the cells in r²SCAN+rVV10 at one k-point, without spin. A cell counts as relaxed if no force is over 0.15 eV/Å. A learned potential proposes how the ions follow a strain or a field, and directions in which it slides are pinned. That can leave one cell's modulus a fifth too high. The moduli are Voigt's averages, an upper bound. Neighbours are counted within 1.32 times the cation's usual distance to its three nearest anions, and their means are over the cations. The mean bond length averages each kind of bond's median. The formation energy is from the elements' crystals and molecules, whose runs had their own cutoff and k-meshes, with no correction. The electrons' responses are plain r²SCAN's. The spectrum is of independent electrons on a finer mesh, with the empty bands raised by HSE06's shift. Tauc's line is fitted where α is 30,000 to 200,000 per cm, and no gap is given where it ends well below the cells' lowest transitions. The index is at 633 nm, from ε∞ in a finite field, with that spectrum's dispersion.", "check_against_measurements": {"summary": "Against measurements on dense films and bulk glasses of oxides and oxynitrides, this method's mean error, and its root-mean-square error in a change, were: density 1% low and 5% (45 cases); Young's modulus 18% low and 21% (29 cases); index 1% high and 3% (34 cases); dielectric constant κ 3% low and 37% (76 cases); Tauc gap 13% low and 23% (31 cases, and 1 with no value). Over amorphous materials of all sorts, they were 1% high and 2% for 50 bond lengths, and 1% high and 13% for 53 coordination numbers. No formation energy or thermal conductivity was compared.", "properties": {"density": {"bar": "met", "least_change_taken_as_resolved": "12%"}, "Young's modulus": {"bar": "missed, with an error in a change of 21% (23% among films), against a bar of 11% and 64% for predicting no change", "least_change_taken_as_resolved": "26%"}, "refractive index": {"bar": "missed, with an error in a change of 4.1% among films, against a bar of 3.5% and 19% for predicting no change", "least_change_taken_as_resolved": "7%"}, "dielectric constant κ": {"bar": "missed, with an error in a change of 37% (45% among films), against a bar of 15% and 90% for predicting no change", "least_change_taken_as_resolved": "57%"}, "Tauc gap": {"bar": "missed, with an error in a change of 23%, against a bar of 9% and 39% for predicting no change", "least_change_taken_as_resolved": "26%"}, "mean bond length": {"bar": "missed, with an error in a change of 2.7% among films, against a bar of 2% and 22% for predicting no change", "least_change_taken_as_resolved": "4%"}, "mean coordination number": {"bar": "missed, with an error in a change of 13% (15% among films), against a bar of 10% and 69% for predicting no change", "least_change_taken_as_resolved": "17%"}}}, "atoms_in_the_cell": {"Al": 5, "Ba": 3, "Hf": 20, "N": 17, "O": 45, "Zr": 10}, "density_g_per_cm3": 7.673, "youngs_modulus_gpa": 146.017, "mean_coordination": 6.079, "mean_bond_length_angstrom": 2.191, "formation_energy_ev_per_atom": -3.033, "static_dielectric_constant": 24.66, "refractive_index": 2.262, "tauc_gap_ev": 3.8, "bulk_modulus_gpa": 126.014, "shear_modulus_gpa": 55.865, "electronic_dielectric_constant": 4.882, "hse06_gap_between_levels_at_gamma_ev": 3.736, "failures": [], "structure_from_the_learned_potential": {"cubic_cell_side_angstrom": 10.925, "positions_angstrom": {"Al": [[0.516, 0.477, 3.121], [9.062, 0.977, 0.713], [10.746, 3.026, 1.993], [3.534, 8.7, 6.976], [5.154, 4.727, 3.604]], "Ba": [[5.514, 8.206, 9.387], [6.04, 1.709, 2.362], [4.255, 4.657, 6.962]], "Hf": [[9.239, 7.103, 9.673], [6.215, 2.034, 9.42], [8.009, 4.775, 3.964], [1.092, 8.314, 4.222], [4.15, 7.555, 1.831], [0.284, 4.587, 4.802], [6.145, 10.755, 6.131], [2.857, 2.243, 4.265], [1.94, 8.202, 10.47], [10.132, 9.439, 1.518], [3.41, 2.898, 10.347], [3.09, 0.117, 0.828], [7.246, 7.819, 2.096], [8.611, 1.928, 6.41], [10.105, 6.254, 2.096], [5.934, 7.559, 5.361], [2.611, 4.945, 2.069], [3.401, 10.21, 4.153], [0.834, 3.074, 7.669], [8.506, 10.594, 4.037]], "N": [[1.41, 10.55, 4.543], [7.25, 1.037, 4.897], [3.609, 0.708, 2.748], [9.623, 0.639, 2.493], [3.993, 3.808, 1.201], [0.457, 7.06, 9.563], [10.137, 2.434, 0.302], [8.424, 6.732, 3.375], [10.884, 8.463, 5.972], [7.468, 9.141, 5.408], [10.557, 1.345, 8.14], [2.667, 6.443, 0.575], [9.795, 4.215, 3.091], [9.936, 10.537, 10.725], [4.609, 1.204, 10.505], [6.582, 4.374, 2.517], [5.891, 6.866, 0.8]], "O": [[2.198, 1.787, 8.762], [10.435, 9.561, 8.203], [5.236, 1.99, 7.635], [7.152, 3.327, 0.006], [3.972, 5.952, 3.115], [0.582, 6.388, 3.63], [7.82, 3.736, 5.759], [9.744, 5.424, 0.15], [1.18, 5.246, 6.632], [7.96, 5.618, 9.199], [10.481, 4.347, 8.762], [0.473, 7.85, 1.341], [4.697, 9.257, 5.437], [10.41, 3.157, 6.08], [8.956, 7.737, 0.837], [1.081, 10.431, 1.743], [9.782, 0.453, 5.492], [1.965, 1.794, 0.403], [2.293, 2.451, 6.261], [4.802, 7.327, 7.018], [2.678, 7.965, 8.527], [4.781, 10.14, 7.767], [10.03, 8.947, 3.611], [2.36, 7.805, 5.839], [5.62, 8.053, 3.273], [9.57, 5.63, 5.454], [2.87, 8.539, 3.153], [4.16, 0.78, 5.474], [1.859, 10.243, 10.171], [2.318, 10.2, 7.09], [7.462, 6.642, 6.503], [0.981, 2.167, 3.111], [0.797, 4.462, 1.333], [7.707, 0.89, 10.408], [2.105, 4.174, 3.98], [8.006, 8.662, 9.302], [5.093, 3.872, 9.582], [7.752, 9.754, 2.223], [2.179, 4.224, 9.149], [5.866, 5.568, 4.935], [9.714, 6.848, 7.635], [3.764, 9.07, 0.497], [7.524, 0.493, 7.606], [8.077, 3.108, 8.249], [4.535, 3.22, 4.21]], "Zr": [[0.911, 5.248, 10.31], [5.794, 4.782, 0.61], [9.048, 7.688, 5.467], [8.55, 5.093, 7.238], [3.54, 0.879, 7.501], [0.576, 0.89, 10.024], [8.832, 10.441, 8.955], [8.952, 3.697, 10.073], [0.356, 10.493, 6.604], [0.91, 7.175, 7.37]]}}, "structure_relaxed_by_dft": {"cubic_cell_side_angstrom": 10.902, "positions_angstrom": {"Al": [[0.513, 0.49, 3.088], [9.045, 0.975, 0.703], [10.706, 3.012, 2.008], [3.551, 8.648, 6.883], [5.137, 4.721, 3.562]], "Ba": [[5.601, 8.067, 9.255], [6.051, 1.707, 2.319], [4.297, 4.583, 6.866]], "Hf": [[9.239, 7.121, 9.635], [6.226, 2.007, 9.388], [7.956, 4.761, 3.99], [1.044, 8.259, 4.052], [4.138, 7.561, 1.79], [0.264, 4.515, 4.813], [6.1, 10.75, 6.143], [2.862, 2.218, 4.268], [2.079, 8.231, 10.276], [10.059, 9.431, 1.564], [3.408, 2.91, 10.315], [3.113, 0.128, 0.817], [7.244, 7.791, 2.05], [8.559, 1.939, 6.439], [10.084, 6.187, 2.122], [5.936, 7.543, 5.308], [2.584, 4.94, 2.109], [3.37, 10.177, 4.149], [0.826, 3.091, 7.685], [8.472, 10.595, 4.054]], "N": [[1.382, 10.537, 4.501], [7.203, 1.062, 4.924], [3.628, 0.701, 2.745], [9.603, 0.648, 2.479], [3.976, 3.835, 1.197], [0.479, 7.132, 9.593], [10.128, 2.433, 0.314], [8.414, 6.72, 3.368], [10.894, 8.422, 5.909], [7.438, 9.15, 5.415], [10.499, 1.334, 8.173], [2.595, 6.482, 0.582], [9.74, 4.158, 3.124], [9.927, 10.497, 10.702], [4.611, 1.207, 10.5], [6.575, 4.367, 2.486], [5.877, 6.858, 0.75]], "O": [[2.188, 1.81, 8.762], [10.396, 9.494, 8.139], [5.197, 1.932, 7.612], [7.147, 3.299, 0.018], [3.969, 5.962, 3.095], [0.554, 6.281, 3.746], [7.749, 3.737, 5.792], [9.741, 5.437, 0.143], [1.17, 5.187, 6.635], [7.931, 5.633, 9.202], [10.454, 4.368, 8.762], [0.416, 7.842, 1.841], [4.683, 9.226, 5.41], [10.317, 3.165, 6.152], [8.988, 7.71, 0.837], [1.072, 10.423, 1.704], [9.741, 0.497, 5.486], [1.991, 1.808, 0.417], [2.238, 2.408, 6.252], [4.795, 7.256, 6.938], [2.744, 7.909, 8.428], [4.743, 10.068, 7.749], [9.935, 9.022, 3.702], [2.358, 7.76, 5.762], [5.623, 8.058, 3.226], [9.521, 5.595, 5.438], [2.876, 8.533, 3.109], [4.122, 0.78, 5.46], [1.889, 10.239, 10.101], [2.31, 10.136, 7.026], [7.446, 6.648, 6.489], [0.991, 2.176, 3.112], [0.758, 4.492, 1.38], [7.693, 0.886, 10.397], [2.113, 4.156, 3.998], [8.006, 8.668, 9.299], [5.099, 3.849, 9.539], [7.774, 9.725, 2.195], [2.173, 4.247, 9.142], [5.898, 5.558, 4.864], [9.724, 6.821, 7.618], [3.808, 9.068, 0.444], [7.466, 0.516, 7.633], [8.032, 3.105, 8.263], [4.533, 3.233, 4.225]], "Zr": [[0.93, 5.299, 10.326], [5.797, 4.772, 0.587], [9.032, 7.675, 5.441], [8.542, 5.077, 7.243], [3.49, 0.847, 7.494], [0.57, 0.899, 10.04], [8.845, 10.442, 8.925], [8.939, 3.702, 10.068], [0.344, 10.438, 6.521], [0.934, 7.146, 7.297]]}}, "run_times": ["melt and quench on the learned potential PET-MAD-S 1.6 (with VASP's single points, to correct its pressure), 6 runs (97 to 100 atoms): 5,288 to 6,688 s each on 4 vCPUs (AMD EPYC).", "r²SCAN+rVV10 relaxation in VASP, 6 runs (97 to 100 atoms): 408 to 1,506 s each on 16 vCPUs (AMD EPYC, Intel Xeon).", "r²SCAN response to a field in VASP, 4 runs (97 to 100 atoms): 1,083 to 2,421 s each on 16 vCPUs (AMD EPYC, Intel Xeon).", "r²SCAN+rVV10 force constants in VASP, 4 runs (97 to 100 atoms): 822 to 1,070 s each on 16 vCPUs (AMD EPYC).", "r²SCAN+rVV10 elastic constants in VASP, 6 runs (97 to 100 atoms): 726 to 1,523 s each on 16 vCPUs (AMD EPYC, Intel Xeon).", "HSE06 levels in VASP, 4 runs (97 to 100 atoms): 175 to 337 s each on 16 vCPUs (AMD EPYC, Intel Xeon).", "r²SCAN optical spectrum in VASP, 4 runs (97 to 100 atoms): 605 to 1,191 s each on 16 vCPUs (AMD EPYC, Intel Xeon)."]}